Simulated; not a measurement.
{"step": "Ti(Cp)* → Ti(cyclo[CCHCHCHCH])* + H*", "abbreviations": {"Cp": "cyclopentadienyl, C5H5"}, "face": "Al₃Ti(110)", "about": "Part of a network of reactions for the thermal atomic layer deposition of Al3Ti on itself. The slab was cut from the crystal at rev-vdW-DF2's lattice (a = 3.833, c = 8.610 Å), and is 8.1 Å thick, with its lowest 57% of atoms held and Al outermost. In rev-vdW-DF2 it had the lowest surface energy of 23 endings of 9 low-index faces that aren't polar, each in its smallest cell, at chemical potentials midway between those of the film's equilibria with its two neighbouring solids. In rev-vdW-DF2's tests of this slab with Cl, CO and an adatom, a finer k-mesh than the energies' moved an energy of adsorption by up to 0.03 eV (1.9%), a wider cell (where the site was the same) by 0.007 eV (0.5%), and more held layers by 0.07 eV (4.5%), where the percentages are of those energies' mean size.", "method": "Plane-wave PAW DFT in our DFT code. rev-vdW-DF2 made the structures and vibrations, from starts that learned potentials proposed, and r²SCAN+rVV10, optB88-vdW and RPBE are single points on those structures. optB88-vdW is close kin to rev-vdW-DF2, so their agreement shows little, and RPBE has no dispersion, so it binds large fragments too weakly. A star marks what is adsorbed. Each fragment is alone in its cell on a clean face, where a film that grows is crowded and rough. Energies are electronic, with no zero-point energy unless they say so. The slab is Al66Ti18, with its lowest 48 atoms held, in a cell of 1.40 nm² by 25 Å, with a dipole correction. Its k-mesh is 2×2 shifted for structures and 3×3 shifted for energies, which are extrapolated from a Gaussian smearing of 0.2 eV. Each energy had a search for lower electronic states. rev-vdW-DF2's also tested for a magnet, and the other methods have spin only where it found one. Wavenumbers are with the slab held still, so by the reduced mass the stretch of a bond to one of its atoms is too low, by up to about half where that atom is much the lighter. Reactants and products are each at their lowest found, and apart, from runs that aren't among those timed here. Atoms count as bonded within 1.22 times the sum of their covalent radii plus 0.1 Å, and hollows of different stacking aren't told apart.", "search": "The learned potential PET-MAD began 18 scans and 40 guesses with the bonds half made, and refined the lowest, which it also tried at 24 other places. Another learned potential climbed from 32 copies of the lowest tops. DFT tried 3 of the lowest paths, and a lower one may exist. Moves between sites and conformers are taken to be faster than the step. One calculator jumped between all these structures, which is the likely cause of any warning on its trajectory's energy.", "known_errors": ["Against 15 barriers of small molecules on Ru, Rh, Ir and NiAl, derived from measurements (three are those of functionals that match molecular beams, one of them RPBE), the mean absolute error was 0.41 eV (46% of the mean size) in rev-vdW-DF2, 0.50 (55%) in r²SCAN+rVV10, 0.35 (39%) in optB88-vdW and 0.16 (18%) in RPBE. On average rev-vdW-DF2 put the 7 from the gas 0.56 eV (77%) too low, the 5 splittings on the surface 0.29 eV (31%) too low and the 3 recombinations 0.28 eV (22%) too high. In rev-vdW-DF2, 29 differences between them of over 0.2 eV (0.87 on average) were 58% off, and 86% had the right sign. So rev-vdW-DF2 missed our pass mark (0.2 eV and 25%, with differences under 50% off and 85% right in sign). RPBE met it. Trends between faces are barely tested. No measured case had a halogen, a precursor or a large ligand, or was on Mo or a silicide.", "In all 26 whole reactions that were checked against tabulated enthalpies (of metal halides, carbonyls and RuO₄), all four methods put the way from the gaseous precursor to the film too far uphill, by a mean 1.6 to 1.9 eV a molecule (47% to 57% of the mean size). Their spread doesn't show this error, and how it's shared among the steps is unknown.", "A random 162 steps were searched again on PET-MAD alone, about three times as hard and from another seed. In rev-vdW-DF2 its top was over 0.1 eV lower (about 14% of a typical barrier) in 24, and that much higher in 11. Only 10 of the lower ones were converged saddles that lead to the products, and those were at most 0.5 eV lower.", "As a test of the program alone, VASP made r²SCAN+rVV10 single points on the same structures for 1099 steps of smaller fragments without spin. Its barriers differed from our DFT code's by a mean 0.004 eV (0.6% of their mean size), and by at most 0.03."], "outcome": "The top is a saddle that was converged on DFT's forces, with a negative curvature along its mode. DFT relaxations from its two sides gave the structures before and after it. Those could stop at 0.05 eV/Å, so either may be a shelf and no true minimum.", "top_above_the_reactants_eV": {"rev-vdW-DF2": 1.7, "r²SCAN+rVV10": 1.96, "optB88-vdW": 1.76, "RPBE": 1.9, "range": "0.26 eV, 14% of their mean size (0.26 eV without RPBE)"}, "reaction_energy_eV": {"rev-vdW-DF2": 0.64, "r²SCAN+rVV10": 0.74, "optB88-vdW": 0.63, "RPBE": 0.93, "range": "0.30 eV, 41% of their mean size (0.11 eV without RPBE)", "signs": "agree"}, "rates": {"about": "By transition-state theory, at kT/h over the highest in free energy of the top and the two sides, with no tunnelling, diffusion or count of equivalent paths. Where two fragments meet, a constant is per site, and is to be multiplied by both coverages. The adsorbate's atoms vibrate harmonically on a rigid slab, with imaginary modes and those under 50 cm⁻¹ raised to that, which understates the entropy of what is loosely bound.", "°C": [200, 300, 400], "forward": {"rev-vdW-DF2_zero_point_change_to_the_top_eV": -0.2, "rev-vdW-DF2_prefactor_over_the_top_at_300_°C_per_s": "9.3e+11", "log10_rate_constant_per_s": {"rev-vdW-DF2": [-4.1, -1.2, 0.8], "r²SCAN+rVV10": [-6.8, -3.5, -1.1], "optB88-vdW": [-4.7, -1.8, 0.3], "RPBE": [-6.2, -3.0, -0.7], "range": [2.7, 2.3, 1.9], "range_without_RPBE": [2.7, 2.3, 1.9]}}, "backward": {"rev-vdW-DF2_zero_point_change_to_the_top_eV": -0.06, "rev-vdW-DF2_prefactor_over_the_top_at_300_°C_per_s": "7.3e+12", "log10_rate_constant_per_s": {"rev-vdW-DF2": [2.1, 4.1, 5.4], "r²SCAN+rVV10": [0.5, 2.7, 4.3], "optB88-vdW": [1.4, 3.5, 4.9], "RPBE": [3.0, 4.8, 6.1], "range": [2.5, 2.1, 1.8], "range_without_RPBE": [1.6, 1.4, 1.1]}}}, "in_rev-vdW-DF2": {"apart": {"Ti(Cp)*": "Ti to 5 Al", "Ti(cyclo[CCHCHCHCH])*": "Ti to 4 Al and 1 Ti; C to 1 Al", "H*": "H to 2 Al and 1 Ti"}, "along_the_path": {"before": {"eV_against_the_top_on_the_structures_mesh": -1.68, "parting_C2–H3_Å": 1.09, "bonded": "Ti to 5 Al"}, "top": {"eV_against_the_top_on_the_structures_mesh": 0.0, "parting_C2–H3_Å": 1.62, "bonded": "Ti to 5 Al; C to 1 Al; H to 2 Al"}, "after": {"eV_against_the_top_on_the_structures_mesh": -0.56, "parting_C2–H3_Å": 2.51, "bonded": "Ti to 5 Al and 1 Ti; C to 1 Al; H to 2 Al"}}, "at_the_top": {"bonds_to_the_slab_Å": {"Ti1–Al(s)": [2.62, 2.77, 2.79, 2.83, 2.85], "C2–Al(s)": [2.1], "H3–Al(s)": [1.86, 1.96]}, "own_bonds_Å": {"Ti1–C2": 2.2, "Ti1–C4": 2.31, "C2–C4": 1.45, "Ti1–C6": 2.41, "C4–C6": 1.42, "Ti1–C8": 2.42, "C6–C8": 1.42, "Ti1–C10": 2.3, "C2–C10": 1.44, "C8–C10": 1.41}, "bader_charge_e": -0.53, "bader_charges_e": {"Ti1": 1.07, "C2": -0.66, "C4": -0.17, "C6": -0.15, "C8": -0.13, "C10": -0.17}, "work_function_eV": {"clean": 4.3, "with_it": 4.04}, "largest_move_of_a_slab_atom_Å": 0.25, "wavenumbers_cm-1": "1203i 68 98 141 168 181 208 305 340 408 576 637 701 756 777 805 818 828 871 972 1021 1046 1059 1099 1162 1269 1329 1389 1397 3108 3116 3131 3135", "structure_Å": "Ti1 0.00 0.00 1.27; C2 -1.44 -1.43 2.10; H3 -2.75 -2.07 1.39; C4 -0.23 -1.65 2.86; H5 0.38 -2.56 2.85; C6 0.04 -0.49 3.63; H7 0.90 -0.32 4.28; C8 -1.02 0.44 3.42; H9 -1.10 1.42 3.88; C10 -1.94 -0.14 2.51; H11 -2.86 0.31 2.16; Al(s) -0.11 0.07 -1.35; Al(s) 1.29 -2.10 0.01; Al(s) -1.41 2.17 0.07; Al(s) -1.41 -2.10 0.11; Al(s) 1.25 2.23 0.06; Al(s) -4.17 -2.12 0.05"}}, "run_times": ["a search for a fragment's poses with the learned potential PET-MAD (95 atoms): 511 s on 16 vCPUs (AMD EPYC).", "a search for a step's saddles with the learned potential PET-MAD (95 atoms): 776 s on 16 vCPUs (Intel Xeon).", "rev-vdW-DF2 search for a saddle and its ends in our DFT code, with the learned potential PET-MAD choosing the steps, 2 runs (95 atoms): 434 to 921 s each on 16 vCPUs (AMD EPYC).", "rev-vdW-DF2 relaxation of a slab in our DFT code (84 atoms): 22 s on 16 vCPUs (AMD EPYC).", "rev-vdW-DF2 single point on a slab in our DFT code, with a search for lower electronic states, 3 runs (84 to 95 atoms): 16 to 228 s each on 16 vCPUs (AMD EPYC).", "r²SCAN+rVV10 single point on a slab in our DFT code, with a search for lower electronic states, 2 runs (84 to 95 atoms): 87 to 213 s each on 16 vCPUs (AMD EPYC, Intel Xeon).", "optB88-vdW single point on a slab in our DFT code, with a search for lower electronic states, 2 runs (84 to 95 atoms): 23 to 102 s each on 16 vCPUs (AMD EPYC, Intel Xeon).", "RPBE single point on a slab in our DFT code, with a search for lower electronic states, 2 runs (84 to 95 atoms): 21 to 45 s each on 16 vCPUs (AMD EPYC, Intel Xeon).", "searches for saddles and their ends with a learned potential, and not DFT (95 atoms): 23 s on one shared H100.", "rev-vdW-DF2 force constants of an adsorbate by finite differences in our DFT code, 2 runs (95 atoms): 579 to 869 s each on 16 vCPUs (AMD EPYC, Intel Xeon)."]}